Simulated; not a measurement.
{"material": "monolayer WS₂ on ZrSiTe", "family": "contacts to monolayer semiconductors", "design": {"channel": "WS2", "contact": "ZrSiTe", "face": null}, "system": "monolayer WS₂ on ZrSiTe", "channel": "WS₂", "contact": "ZrSiTe", "contact_structure": "ZrSiS type", "contact_face": "(001)", "method": "One unstrained sheet on a slab of the contact, relaxed in r²SCAN+rVV10 by our DFT code, with 0.1 eV of Gaussian smearing, from a structure that the learned potential PET-MAD had chosen and relaxed. The free sheet's HSE06 band edges, with spin–orbit shifts from r²SCAN in VASP, are placed by the electrostatic potential at the sheet's innermost atoms. The values are the cells' weighted mean.", "check_against_measurements": {"summary": "Against published spectra of 18 monolayers on clean conductors (such as those of Bruix et al.), hole barriers were 0.20 eV off (root mean square, and 0.64 at worst), and the change from one channel to another 0.13 eV off, while three monolayer transistors' electron barriers (Xing et al. and Liu et al.) were 0.16 to 0.63 eV under the calculated ones. The change from one contact to another is much less sure: in those spectra it was 0.23 eV off, no better than predicting no change (0.20), and in devices, mostly of thicker flakes that were calculated as one sheet, it was 0.34 eV off against 0.42, a gain that rests on one laboratory's series, with only 5 of 14 large calculated changes measured at half their size or more. One more measured contact gave no result, as its relaxation didn't settle. A later comparison, with one spectrum each of MoSSe, WSSe, PtTe₂, phosphorene, arsenene and PbI₂ (such as that of Sakano et al.), was worse: their hole barriers were 0.38 eV off (0.73 for phosphorene), and a change of channel 0.41 eV, against 0.73 for predicting none. Beyond those, only the dichalcogenides of Mo and W, PtSe₂, InSe and GaSe were compared. The other properties, the metallic compounds and most of the other contacts weren't.", "properties": {"electron barrier": {"bar": "missed, with an error of 0.23 eV in a change of contact in spectra, against 0.20 for predicting no change, though it met the bar in devices and, over all the spectra, for a change of channel", "least_change_taken_as_resolved": "0.45 eV"}, "hole barrier": {"bar": "missed, with an error of 0.23 eV in a change of contact in spectra, against 0.20 for predicting no change, though it met the bar in devices and, over all the spectra, for a change of channel", "least_change_taken_as_resolved": "0.45 eV"}}, "failed": {"a barrier's change between two contacts, against spectra": "an error in a change of 0.23 eV, against a bar of 0.40 and 0.20 for predicting no change, though it beat that against devices"}}, "limits": "This is an ideal, clean and static contact to an undoped sheet, unlike a metal that is evaporated straight onto one. The free sheet's edges are moved rigidly, which leaves out the contact's screening of the gap and the mixing of their states. Barriers read from transistors can be far lower. Only pure Fe, Co and Ni have spin, and no charge density wave is looked for, though a contact's free top layer can relax into one. The sheet can shift one thin slab's work function by up to about 0.3 eV.", "definitions": "The electron barrier is the sheet's conduction edge less the Fermi level, and the hole barrier the Fermi level less its valence edge. The spacing is between the two facing planes of atoms. The work of separation parts the two without letting either relax.", "free_sheet": {"structure": "2H", "lattice_A": [3.17, 3.17], "ionisation_energy_eV": 5.89, "electron_affinity_eV": 3.823}, "values": {"electron_barrier_eV": 1.109, "hole_barrier_eV": 0.958, "work_function_of_slab_underside_eV": 4.885, "vacuum_level_change_on_adding_sheet_eV": 0.058, "rigid_work_of_separation_J_per_m2": 0.287, "spacing_between_outer_planes_A": 3.523}, "cells": [{"contact_thickness": "1 layer", "contact_strains": [0.0409, -0.0425], "area_A2": 121.8, "weight": 1, "values": {"electron_barrier_eV": 1.109, "hole_barrier_eV": 0.958, "work_function_of_slab_underside_eV": 4.885, "vacuum_level_change_on_adding_sheet_eV": 0.058, "rigid_work_of_separation_J_per_m2": 0.287, "spacing_between_outer_planes_A": 3.523}, "largest_force_eV_per_A": 0.001, "structure_from_learned_potential": {"cell_A": [[-9.509, -5.49, 0.0], [3.17, -10.98, 0.0], [0.0, 0.0, 27.786]], "symbols": ["W", "S", "S", "W", "S", "S", "W", "S", "S", "W", "S", "S", "W", "S", "S", "W", "S", "S", "W", "S", "S", "W", "S", "S", "W", "S", "S", "W", "S", "S", "W", "S", "S", "W", "S", "S", "W", "S", "S", "W", "S", "S", "Te", "Te", "Te", "Te", "Te", "Te", "Te", "Te", "Te", "Zr", "Zr", "Zr", "Zr", "Zr", "Zr", "Zr", "Zr", "Zr", "Si", "Si", "Si", "Si", "Si", "Si", "Si", "Si", "Si", "Si", "Si", "Si", "Si", "Si", "Si", "Si", "Si", "Si", "Zr", "Zr", "Zr", "Zr", "Zr", "Zr", "Zr", "Zr", "Zr", "Te", "Te", "Te", "Te", "Te", "Te", "Te", "Te", "Te"], "positions_A": [[-9.6, -28.22, 19.217], [-9.595, -26.388, 20.777], [-9.608, -26.391, 17.656], [-11.186, -25.476, 19.223], [-11.179, -23.642, 20.782], [-11.193, -23.649, 17.664], [-12.772, -22.732, 19.228], [-12.764, -20.897, 20.784], [-12.772, -20.908, 17.667], [-8.016, -25.474, 19.207], [-8.016, -23.644, 20.769], [-8.013, -23.644, 17.643], [-9.6, -22.729, 19.208], [-9.598, -20.898, 20.77], [-9.6, -20.899, 17.644], [-11.184, -19.984, 19.212], [-11.181, -18.153, 20.772], [-11.188, -18.154, 17.648], [-4.847, -25.472, 19.216], [-4.85, -23.642, 20.779], [-4.837, -23.638, 17.661], [-6.431, -22.727, 19.212], [-6.435, -20.898, 20.775], [-6.419, -20.894, 17.656], [-8.015, -19.983, 19.208], [-8.02, -18.154, 20.772], [-8.007, -18.152, 17.65], [-9.6, -17.239, 19.207], [-9.604, -15.409, 20.77], [-9.595, -15.408, 17.645], [-3.258, -22.729, 19.224], [-3.261, -20.898, 20.786], [-3.259, -20.901, 17.661], [-4.844, -19.983, 19.222], [-4.85, -18.153, 20.786], [-4.844, -18.151, 17.662], [-6.431, -17.237, 19.219], [-6.435, -15.408, 20.783], [-6.427, -15.403, 17.662], [-4.846, -14.496, 19.226], [-4.842, -12.662, 20.785], [-4.844, -12.672, 17.663], [0.005, -0.006, 14.073], [-3.169, -1.833, 14.086], [-1.06, -4.884, 14.074], [1.055, -7.937, 14.068], [-6.339, -3.652, 14.069], [-4.218, -6.706, 14.068], [-2.106, -9.76, 14.079], [-7.393, -8.541, 14.084], [-5.285, -11.585, 14.08], [-0.525, -2.446, 12.667], [-3.696, -4.267, 12.665], [-1.582, -7.324, 12.663], [0.532, -10.379, 12.666], [-6.864, -6.103, 12.668], [-4.752, -9.15, 12.668], [-2.64, -12.196, 12.666], [-7.923, -10.982, 12.668], [-5.81, -14.031, 12.668], [-8.449, -7.016, 10.542], [-2.11, -3.356, 10.541], [0.003, -6.406, 10.541], [2.115, -9.456, 10.542], [-5.28, -5.185, 10.541], [-3.168, -8.235, 10.541], [-1.054, -11.285, 10.541], [-6.337, -10.065, 10.542], [-4.224, -13.114, 10.542], [-1.583, -0.917, 10.548], [-4.755, -2.744, 10.548], [-2.641, -5.795, 10.547], [-0.526, -8.847, 10.547], [-7.923, -4.575, 10.549], [-5.81, -7.625, 10.549], [-3.698, -10.674, 10.548], [0.529, -3.966, 10.549], [-6.868, -12.505, 10.549], [0.0, 0.0, 8.428], [-3.17, -1.83, 8.428], [-1.056, -4.88, 8.428], [1.056, -7.93, 8.428], [-6.339, -3.66, 8.428], [-4.226, -6.71, 8.428], [-2.113, -9.76, 8.428], [-7.396, -8.54, 8.428], [-5.283, -11.59, 8.428], [-0.528, -2.44, 7.0], [-3.698, -4.27, 7.0], [-1.585, -7.32, 7.0], [0.528, -10.37, 7.0], [-6.867, -6.1, 7.0], [-4.754, -9.15, 7.0], [-2.641, -12.2, 7.0], [-7.924, -10.98, 7.0], [-5.811, -14.03, 7.0]]}, "structure_after_dft": {"cell_A": [[-9.509, -5.49, 0.0], [3.17, -10.98, 0.0], [0.0, 0.0, 27.786]], "symbols": ["W", "S", "S", "W", "S", "S", "W", "S", "S", "W", "S", "S", "W", "S", "S", "W", "S", "S", "W", "S", "S", "W", "S", "S", "W", "S", "S", "W", "S", "S", "W", "S", "S", "W", "S", "S", "W", "S", "S", "W", "S", "S", "Te", "Te", "Te", "Te", "Te", "Te", "Te", "Te", "Te", "Zr", "Zr", "Zr", "Zr", "Zr", "Zr", "Zr", "Zr", "Zr", "Si", "Si", "Si", "Si", "Si", "Si", "Si", "Si", "Si", "Si", "Si", "Si", "Si", "Si", "Si", "Si", "Si", "Si", "Zr", "Zr", "Zr", "Zr", "Zr", "Zr", "Zr", "Zr", "Zr", "Te", "Te", "Te", "Te", "Te", "Te", "Te", "Te", "Te"], "positions_A": [[-9.598, -28.218, 19.186], [-9.588, -26.386, 20.746], [-9.611, -26.389, 17.622], [-11.184, -25.473, 19.195], [-11.173, -23.64, 20.754], [-11.196, -23.648, 17.634], [-12.769, -22.729, 19.201], [-12.758, -20.894, 20.758], [-12.775, -20.907, 17.638], [-8.014, -25.473, 19.167], [-8.013, -23.644, 20.731], [-8.014, -23.641, 17.6], [-9.598, -22.728, 19.171], [-9.593, -20.897, 20.732], [-9.602, -20.897, 17.602], [-11.182, -19.982, 19.177], [-11.174, -18.152, 20.737], [-11.191, -18.153, 17.609], [-4.845, -25.468, 19.182], [-4.851, -23.64, 20.748], [-4.832, -23.634, 17.627], [-6.428, -22.725, 19.174], [-6.435, -20.897, 20.74], [-6.414, -20.891, 17.618], [-8.012, -19.981, 19.168], [-8.02, -18.154, 20.735], [-8.002, -18.147, 17.608], [-9.597, -17.238, 19.165], [-9.602, -15.41, 20.732], [-9.593, -15.404, 17.602], [-3.256, -22.726, 19.196], [-3.26, -20.896, 20.759], [-3.256, -20.899, 17.63], [-4.841, -19.979, 19.191], [-4.85, -18.151, 20.758], [-4.841, -18.147, 17.629], [-6.429, -17.233, 19.187], [-6.437, -15.406, 20.754], [-6.423, -15.398, 17.63], [-4.842, -14.493, 19.201], [-4.838, -12.66, 20.759], [-4.844, -12.67, 17.634], [0.005, -0.01, 14.098], [-3.172, -1.83, 14.106], [-1.063, -4.883, 14.096], [1.056, -7.939, 14.089], [-6.342, -3.65, 14.088], [-4.22, -6.704, 14.088], [-2.106, -9.758, 14.101], [-7.395, -8.542, 14.109], [-5.289, -11.582, 14.102], [-0.528, -2.444, 12.7], [-3.699, -4.264, 12.697], [-1.584, -7.322, 12.697], [0.53, -10.376, 12.698], [-6.867, -6.102, 12.701], [-4.754, -9.148, 12.7], [-2.643, -12.193, 12.698], [-7.925, -10.979, 12.701], [-5.811, -14.03, 12.701], [-8.451, -7.016, 10.568], [-2.113, -3.355, 10.566], [0.0, -6.406, 10.566], [2.114, -9.456, 10.567], [-5.283, -5.184, 10.567], [-3.169, -8.234, 10.566], [-1.056, -11.284, 10.566], [-6.34, -10.064, 10.569], [-4.228, -13.114, 10.568], [-1.584, -0.916, 10.579], [-4.756, -2.743, 10.579], [-2.642, -5.794, 10.579], [-0.527, -8.846, 10.579], [-7.924, -4.575, 10.581], [-5.812, -7.624, 10.581], [-3.699, -10.673, 10.58], [0.529, -3.966, 10.58], [-6.868, -12.505, 10.581], [0.0, 0.0, 8.447], [-3.17, -1.83, 8.447], [-1.056, -4.88, 8.447], [1.056, -7.93, 8.447], [-6.339, -3.66, 8.447], [-4.226, -6.71, 8.447], [-2.113, -9.76, 8.447], [-7.396, -8.54, 8.447], [-5.283, -11.59, 8.447], [-0.528, -2.44, 7.045], [-3.698, -4.27, 7.045], [-1.585, -7.32, 7.045], [0.528, -10.37, 7.045], [-6.867, -6.1, 7.045], [-4.754, -9.15, 7.045], [-2.641, -12.2, 7.045], [-7.924, -10.98, 7.045], [-5.811, -14.03, 7.045]]}}], "run_times": ["starting structure from the learned potential PET-MAD (96 atoms): 48 s on 16 vCPUs (AMD EPYC).", "r²SCAN+rVV10 relaxation in our DFT code (96 atoms): 204 s on 60 vCPUs (AMD EPYC).", "r²SCAN+rVV10 single point in our DFT code (96 atoms): 86 s on 60 vCPUs (AMD EPYC).", "r²SCAN+rVV10 single points on the whole and its two parts in our DFT code (96 atoms): 63 s on 60 vCPUs (AMD EPYC)."]}